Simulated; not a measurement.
{"formula": "Ba5Mg4In4", "space_group": "I4/m", "property": "electric field gradients and quadrupole couplings", "method": {"name": "r²SCAN", "program": "dft", "known_error": "In our tests on 74 crystals, none a known magnet or with a U, 83 quadrupole couplings lay typically 10% from the measured ones, but small ones can be far off, and in four salts with nearly degenerate d orbitals Fe's Mössbauer splittings were mostly 1.6 to 3 times too large."}, "notes": ["The gradients are for atoms at rest. Vzz is the tensor's principal value of largest size. A coupling is the size of eQVzz/h, for the isotope's tabulated quadrupole moment Q (Stone, IAEA, INDC(NDS)-0833, 2021). A site's number counts its element's sites in the structure's order.", "Spin–orbit coupling is left out, which can move the gradients at and beside In. In our tests it moved some heavy elements' by next to nothing, and Bi's in Bi₂Se₃ by over half.", "The gradients are those of the magnetic state, whose order, uneven filling of the orbitals or slight distortion can give a site a gradient or an asymmetry that the structure's symmetry forbids. Where it makes a site's atoms differ, the largest is given. An NQR line leaves out the hyperfine field of that order, which would split it."], "caution": "Some of these results are doubtful; see the notes after them.", "structure": {"cell": {"a": 13.454, "c": 5.098}, "sites": [["Ba", "2a", 0, 0, 0], ["Ba", "8h", 0.2926, 0.3595, 0], ["Mg", "8h", 0.1023, 0.5617, 0], ["In", "8h", 0.0444, 0.2724, 0]], "relaxed_in": "r²SCAN", "starting_structure": "a calculated one from the Alexandria database"}, "values": {"sites": {"Ba1": {"Vzz_1e21_V_per_m2": 8.61, "asymmetry": 0.0, "isotope": "137Ba", "quadrupole_coupling_size_MHz": 49.1, "highest_NQR_line_MHz": 24.6}, "Ba2": {"Vzz_1e21_V_per_m2": 11.8, "asymmetry": 0.35, "isotope": "137Ba", "quadrupole_coupling_size_MHz": 67.1, "highest_NQR_line_MHz": 34.3}, "Mg": {"Vzz_1e21_V_per_m2": 0.94, "asymmetry": 0.09, "isotope": "25Mg", "quadrupole_coupling_size_MHz": 4.54, "highest_NQR_line_MHz": 1.36}, "In": {"Vzz_1e21_V_per_m2": 5.59, "asymmetry": 0.12, "Vzz_axis": "at right angles to c", "isotope": "115In", "quadrupole_coupling_size_MHz": 104, "highest_NQR_line_MHz": 17.4}}}, "ground_state": {"method": "r²SCAN", "program": "dft", "energy_above_hull_meV_per_atom": 50, "magnetic_order": "ferromagnetic", "kind_of_order_is_decided_in_this_method": false}, "notes_on_the_results": {"notes": ["At In, a coarser mesh of k-points changes the gradient by 18%.", "Among the atoms of In, Vzz lies along 2 different directions.", "By Löwdin's projections, In's p orbital along the axis of Vzz holds 0.93 electrons, and the two across it 0.98 each on average. These counts move charge from anions to cations, so they compare only between sites with like neighbours, and to about 0.03 electron. In our tests an imbalance of under 0.2 electron followed the gradient poorly.", "At Ba1, Ba2 and Mg, a coarser mesh of k-points may change the gradient by up to a quarter, or by 0.04 × 10²¹ V/m² where it is small.", "The remaining notes are on the crystal's structure and ground state.", "The magnetic order is undecided, since the lowest states are too close to rank with confidence. DFT often gives a metal weak moments that the real one lacks, so this one's may not be real."]}, "run_times": {"this_property": ["r²SCAN single point with electric field gradients, 2 runs (13 atoms, spin-polarised): 96 s (192 k-points) and 23 min (648 k-points) on 16 vCPUs (AMD EPYC).", "r²SCAN single point, 2 runs (13 atoms, 192 k-points, spin-polarised): 1.9 to 5.6 min each on 16 vCPUs (AMD EPYC).", "Together these used 8.6 vCPU-hours."]}}